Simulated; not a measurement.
{"conductor": "Cu2Al3 (D513)", "space_group": "P-3m1 (164)", "shape": "a free-standing (11-20) film", "atoms_in_the_bare_cut's_repeat": "Al3Cu2", "nominal_thickness_nm_at_r²SCAN's_lattice": 0.2, "series": ["The (11-20) films of Cu2Al3 (D513)"], "about": "The ballistic conductance counts the channels that are open along the current, with the atoms at rest. It's the most that this perfect periodic structure could pass, with ideal contacts, and isn't a resistivity: a real line conducts far less once it's longer than a mean free path, and roughness can scatter its surface's states most.", "method": "Plane-wave PAW DFT in VASP, in r²SCAN, PBEsol and RPBE, at 450 eV, with the datasets Al and Cu, about 15 Å of vacuum and no dipole correction. The structure is r²SCAN's, and in PBEsol and RPBE it's scaled evenly to that method's own bulk volume, without being relaxed again. The self-consistent run, which gives the work function, has a Gaussian smearing of 0.06 eV, and k-points that span 60 Å or more. In its fixed potential we took the bands and their slopes at 918 k-points in r²SCAN, on a mesh that is 3 times as fine near the Fermi level. Our own script then continued each level linearly across its cell of that mesh, found the chemical potential at 300 K, and averaged the number of open channels over the electrons' energies. The bulk's values are calculated likewise, along the same direction. The nominal thickness is that of a layer that holds the conductor's atoms at the bulk's mean volume for an atom. The excess energy is at 0 K, over as much of the bulk crystal as its atoms make. 1 fΩ m² is 10⁻¹⁵ Ω m², and one quantum is 77.5 µS.", "structure_found_by": "It's a flat cut through the crystal. It keeps r²SCAN's bulk lattice along its plane, in the shortest repeat. PBEsol relaxed all its atoms, both as cut and from a shaken start with no symmetry. The shaken one ended no lower, to within 4 meV, so r²SCAN then relaxed the other. Longer repeats and other packings weren't searched, so it needn't be the lowest form, and a real film might reconstruct or break up. r²SCAN's relaxation has 0.1 eV of smearing, and k-points that span 40 Å or more. With those it also tried a start with parallel moments and one with mixed signs. No moment of 0.1 μB stayed that lowers the cell by 3 meV, so the final runs start with no spin.", "tests": "Our sums gave free electrons' exact conductance within 1% in one, two and three dimensions, but they can miscount at a node or a small gap, usually upwards, unless the mesh there is very fine. Several metals' bulk conductances are within about 1% of those that a second code, our DFT code, gave by another method, and CoSi's and CuAl2's within 3%. A finer mesh moved most tested bulks' by at most about 1%. In seven films, of Cu, Ru, Mo, NiAl, MoP, CoSi and NbAs, a cutoff of 600 eV, 5 Å more vacuum, denser k-points or a finer mesh for the bands moved r²SCAN's conductance by at most 1.1%, its excess energy by 0.4% and its work function by 0.03 eV (0.7%). ", "lab_check": "The conductance hasn't been checked against measurements. The work functions missed our check, on 24 clean faces of ten elements, in films of 1.5 nm or more, against Derry, Kern and Worth's recommended values (as arXiv:1902.07811 quotes them). On average r²SCAN's were 0.28 eV (5.9%) off, PBEsol's 0.20 eV (4.2%) and RPBE's 0.41 eV (8.7%), mostly too low, where our mark was 5%. Their changes between faces were 38 to 43% off, against a mark of 35%, though about 89% had the right sign.", "results": {"r²SCAN": {"ballistic_conductance_along": {"[0001]": {"in_quanta_of_2e2_over_h_per_nm_of_width": 3.56, "per_area_of_the_cross_section_per_fOhm_m2": 1.35, "the_bulk's_per_fOhm_m2": 0.532, "over_the_bulk's": 2.53, "quanta_with_the_chemical_potential_shifted_by_eV": {"-0.2": 3.84, "-0.1": 3.79, "+0.1": 2.79, "+0.2": 2.26}, "conductivity_over_the_bulk's_if_all_states_had_one_lifetime": 1.95}, "[1-100]": {"in_quanta_of_2e2_over_h_per_nm_of_width": 2.53, "per_area_of_the_cross_section_per_fOhm_m2": 0.959, "the_bulk's_per_fOhm_m2": 0.558, "over_the_bulk's": 1.72, "quanta_with_the_chemical_potential_shifted_by_eV": {"-0.2": 2.91, "-0.1": 2.71, "+0.1": 2.18, "+0.2": 1.81}, "conductivity_over_the_bulk's_if_all_states_had_one_lifetime": 1.19}}, "density_of_states_at_the_chemical_potential_per_eV_and_atom_of_the_conductor": 0.573, "the_bulk's_density_of_states": 0.19, "work_function_eV": 4.4, "excess_energy_eV_per_atom": 1.068, "excess_energy_per_nominal_surface_J_m2": 1.21}, "PBEsol": {"lengths_scaled_by": 1.0001, "ballistic_conductance_along": {"[0001]": {"in_quanta_of_2e2_over_h_per_nm_of_width": 3.72, "per_area_of_the_cross_section_per_fOhm_m2": 1.41, "the_bulk's_per_fOhm_m2": 0.572, "over_the_bulk's": 2.46, "quanta_with_the_chemical_potential_shifted_by_eV": {"-0.2": 3.9, "-0.1": 3.87, "+0.1": 3.12, "+0.2": 2.39}, "conductivity_over_the_bulk's_if_all_states_had_one_lifetime": 2.14}, "[1-100]": {"in_quanta_of_2e2_over_h_per_nm_of_width": 2.63, "per_area_of_the_cross_section_per_fOhm_m2": 0.997, "the_bulk's_per_fOhm_m2": 0.591, "over_the_bulk's": 1.69, "quanta_with_the_chemical_potential_shifted_by_eV": {"-0.2": 3.06, "-0.1": 2.81, "+0.1": 2.37, "+0.2": 1.94}, "conductivity_over_the_bulk's_if_all_states_had_one_lifetime": 1.26}}, "density_of_states_at_the_chemical_potential_per_eV_and_atom_of_the_conductor": 0.576, "the_bulk's_density_of_states": 0.234, "work_function_eV": 4.39, "excess_energy_eV_per_atom": 1.092, "excess_energy_per_nominal_surface_J_m2": 1.24}, "RPBE": {"lengths_scaled_by": 1.0197, "ballistic_conductance_along": {"[0001]": {"in_quanta_of_2e2_over_h_per_nm_of_width": 3.56, "per_area_of_the_cross_section_per_fOhm_m2": 1.32, "the_bulk's_per_fOhm_m2": 0.614, "over_the_bulk's": 2.15, "quanta_with_the_chemical_potential_shifted_by_eV": {"-0.2": 3.73, "-0.1": 3.72, "+0.1": 2.85, "+0.2": 2.38}, "conductivity_over_the_bulk's_if_all_states_had_one_lifetime": 1.84}, "[1-100]": {"in_quanta_of_2e2_over_h_per_nm_of_width": 2.54, "per_area_of_the_cross_section_per_fOhm_m2": 0.941, "the_bulk's_per_fOhm_m2": 0.618, "over_the_bulk's": 1.52, "quanta_with_the_chemical_potential_shifted_by_eV": {"-0.2": 3.06, "-0.1": 2.74, "+0.1": 2.22, "+0.2": 1.96}, "conductivity_over_the_bulk's_if_all_states_had_one_lifetime": 1.15}}, "density_of_states_at_the_chemical_potential_per_eV_and_atom_of_the_conductor": 0.601, "the_bulk's_density_of_states": 0.274, "work_function_eV": 4.17, "excess_energy_eV_per_atom": 0.853, "excess_energy_per_nominal_surface_J_m2": 0.93}}, "agreement_on_the_conductance_per_area": {"[0001]": {"range_across_methods_as_percent_of_their_mean": 6, "it_is": "above the bulk's in every method"}, "[1-100]": {"range_across_methods_as_percent_of_their_mean": 6, "it_is": "above the bulk's in every method"}}, "inside_the_film": {"about": "In r²SCAN. The shares of the conductance along [0001] weigh each state by its projections on the atoms' spheres, which favour d orbitals.", "layers": 1, "percent_of_the_conductance_by_layer_from_the_top": [["Al3Cu2", 100.0]]}, "structure_in_r²SCAN": {"repeat_A": [[4.9895, 0.0, 0.0], [0.0, 7.095, 0.0]], "currents'_directions": {"[0001]": [1.0, 0.0, 0.0], "[1-100]": [0.0, 1.0, 0.0]}, "atoms_A": [["Cu", 0.655, 4.675, 7.5], ["Cu", 4.335, 2.42, 7.5], ["Al", 3.171, 4.696, 7.5], ["Al", 1.818, 2.399, 7.5], ["Al", 0.0, 0.0, 7.5]]}, "run_times": ["r²SCAN relaxation of a bulk crystal, in VASP, 2 runs (5 atoms): 97 to 263 s each on 16 vCPUs (AMD EPYC).", "r²SCAN bands of a bulk crystal, in VASP (5 atoms): 396 s on 32 vCPUs (AMD EPYC).", "PBEsol relaxation of a bulk crystal, in VASP, 2 runs (5 atoms): 46 to 96 s each on 16 vCPUs (AMD EPYC).", "PBEsol bands of a bulk crystal, in VASP (5 atoms): 164 s on 32 vCPUs (AMD EPYC).", "RPBE relaxation of a bulk crystal, in VASP, 2 runs (5 atoms): 24 to 106 s each on 16 vCPUs (Intel Xeon).", "RPBE bands of a bulk crystal, in VASP (5 atoms): 156 s on 32 vCPUs (AMD EPYC).", "PBEsol relaxation of a film, in VASP, 2 runs (5 atoms): 210 to 234 s each on 16 vCPUs (AMD EPYC, Intel Xeon).", "r²SCAN relaxation of a film, in VASP (5 atoms): 513 s on 16 vCPUs (Intel Xeon).", "r²SCAN single point of a film, in VASP, 2 runs (5 atoms): 352 to 420 s each on 16 vCPUs (Intel Xeon).", "r²SCAN bands of a film, in VASP (5 atoms): 3,771 s on 16 vCPUs (AMD EPYC).", "r²SCAN single point of a bulk crystal, in VASP (5 atoms): 443 s on 16 vCPUs (Intel Xeon).", "PBEsol bands of a film, in VASP (5 atoms): 1,445 s on 16 vCPUs (AMD EPYC).", "PBEsol single point of a bulk crystal, in VASP (5 atoms): 228 s on 16 vCPUs (AMD EPYC).", "RPBE bands of a film, in VASP (5 atoms): 1,561 s on 16 vCPUs (AMD EPYC).", "RPBE single point of a bulk crystal, in VASP (5 atoms): 222 s on 16 vCPUs (Intel Xeon)."]}